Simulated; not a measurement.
{"formula": "TaRhPt2", "space_group": "I4/mmm", "property": "relaxed structure and formation energy", "method": {"name": "r²SCAN", "program": "dft", "known_error": "On alloys and other crystals with few anions or none in our tests, it missed measured formation enthalpies by 0.05 eV per atom and volumes by 1.5% on average. Its competing phases and elements may have used any of our builds. Put on one zero, their energies agreed within 0.13 meV per atom in nine of ten, but about one magnetic run in fifty ended in another state."}, "notes": ["A learned potential took the relaxation's first steps, and DFT finished it. No distortion of lower symmetry was looked for, except any that an order of spins or orbitals brings, so the crystal may be unstable against one.", "The values with spin–orbit coupling rest on a further run, with no atom moved. All the others leave it out.", "The hull is built from a list of measured and predicted phases of these elements, in the same method. Most of those were relaxed by a learned potential and then loosely by DFT, which in a few left the potential's cell as it was.", "In our tests the cohesive energies of 22 transition metals missed by 0.4 eV per atom on average, and a compound carries its elements' errors in proportion.", "The states at the Fermi level are averaged over about 0.1 eV.", "The formation energy is relative to bcc Ta, fcc Rh and fcc Pt."], "values": {"formation_energy_eV_per_atom": -0.712, "energy_above_hull_meV_per_atom": 38, "cohesive_energy_eV_per_atom": 6.9, "band_gap_eV": 0.0, "states_at_fermi_level_per_eV_per_atom": 0.56, "unenhanced_sommerfeld_coefficient_mJ_per_K2_per_mol_of_atoms": 1.31, "density_g_per_cm3": 18.42, "volume_Å3_per_atom": 15.19, "magnetic_order": "none", "formation_energy_with_spin_orbit_eV_per_atom": -0.71, "band_gap_with_spin_orbit_eV": 0.0, "states_at_fermi_level_with_spin_orbit_per_eV_per_atom": 0.59, "dimensions_of_bonding": 3, "is_polar": false, "nearest_neighbours_Å": {"Pt–Pt": 2.75, "Ta–Rh": 2.75}, "neighbours": {"Ta": "4 Rh at 2.75 Å and 8 Pt at 2.80 Å [cuboctahedron]", "Rh": "4 Ta at 2.75 Å and 8 Pt at 2.80 Å [cuboctahedron]", "Pt": "4 Pt at 2.75 Å, 4 Ta at 2.80 Å and 4 Rh at 2.80 Å [cuboctahedron]"}, "shortest_distances_of_other_pairs_Å": {"Ta–Ta": 3.88, "Rh–Rh": 3.88}, "lowest_mixture_of_other_formulas": [{"formula": "TaPt3", "space_group": "P2_1/m", "share_of_atoms": 0.5, "formation_energy_eV_per_atom": -0.769, "structure_is_from": "the Materials Project"}, {"formula": "TaRh2Pt", "space_group": "P4/mmm", "share_of_atoms": 0.5, "formation_energy_eV_per_atom": -0.722, "structure_is_from": "OQMD"}], "energy_above_that_mixture_meV_per_atom": 33}, "structure": {"cell": {"a": 3.884, "c": 8.055}, "sites": [["Ta", "2a", 0, 0, 0], ["Rh", "2b", 0, 0, 0.5], ["Pt", "4d", 0, 0.5, 0.25]], "relaxed_in": "r²SCAN", "before_relaxation": {"source": "a calculated one from the Alexandria database", "space_group": "I4/mmm", "cell": {"a": 3.922, "c": 8.09}, "sites": [["Ta", "2a", 0, 0, 0], ["Rh", "2b", 0, 0, 0.5], ["Pt", "4d", 0, 0.5, 0.25]]}}, "notes_on_the_results": {"notes": ["The crystal lies 38 meV per atom above another structure of this formula, one from our own calculations in space group Cmcm. That structure has a formation energy of −0.750 eV per atom and 15.2 Å³ per atom, and is listed with 8 atoms in its primitive cell. On its own mesh of k-points, that structure's gap is zero in r²SCAN.", "No lower state came from starting with parallel or opposed spins."]}, "run_times": {"relaxation_and_ground_state": ["The learned potential PET-MAD, first guess at the structure, which DFT may not use (4 atoms): 13 s on 4 vCPUs (AMD EPYC).", "r²SCAN single point, 8 runs: from 5 s (4 atoms, 600 k-points, light settings) to 35 s (8 atoms, 300 k-points, spin-polarised, light settings) on 4 vCPUs (Intel Xeon), summing to 1.8 min.", "r²SCAN relaxation (4 atoms, 600 k-points, 6 steps): 12 s on 4 vCPUs (Intel Xeon).", "r²SCAN relaxation (4 atoms, 3,456 k-points, 5 steps): 13 s on 16 vCPUs (Intel Xeon).", "r²SCAN single point with band energies (4 atoms, 800 k-points, bands at 301 k-points): 16 s on 4 vCPUs (Intel Xeon).", "r²SCAN single point with density of states (4 atoms, 3,087 k-points): 22 s on 4 vCPUs (Intel Xeon).", "r²SCAN+SOC single point with density of states (4 atoms, 3,087 k-points): 19 s on 16 vCPUs (Intel Xeon).", "Together these used 20 vCPU-minutes."]}}